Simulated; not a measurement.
{"formula": "Ag5Ge2O6", "space_group": "P-31m", "property": "relaxed structure and formation energy", "method": {"name": "r²SCAN", "program": "dft", "known_error": "On oxides and halides in our tests, it missed measured formation enthalpies by 0.07 eV per atom and volumes by 1% on average. Its competing phases and elements may have used any of our builds. Put on one zero, their energies agreed within 0.13 meV per atom in nine of ten, but about one magnetic run in fifty ended in another state."}, "notes": ["A learned potential took the relaxation's first steps, and DFT finished it. No distortion of lower symmetry was looked for, except any that an order of spins or orbitals brings, so the crystal may be unstable against one.", "The hull is built from a list of measured and predicted phases of these elements, in the same method. Most of those were relaxed by a learned potential and then loosely by DFT, which in a few left the potential's cell as it was.", "In our tests the cohesive energies of 22 transition metals missed by 0.4 eV per atom on average, and a compound carries its elements' errors in proportion.", "The states at the Fermi level are averaged over about 0.1 eV.", "A label such as Ag1 counts that element's sites, in the structure's order.", "The formation energy is relative to fcc Ag, diamond Ge and O₂ molecules.", "Our list of phases has no other structure of this formula, so none was compared."], "values": {"formation_energy_eV_per_atom": -0.848, "energy_above_hull_meV_per_atom": 72, "cohesive_energy_eV_per_atom": 3.86, "band_gap_eV": 0.0, "states_at_fermi_level_per_eV_per_atom": 0.13, "unenhanced_sommerfeld_coefficient_mJ_per_K2_per_mol_of_atoms": 0.32, "density_g_per_cm3": 8.01, "volume_Å3_per_atom": 12.46, "magnetic_order": "none", "dimensions_of_bonding": 3, "is_polar": false, "nearest_neighbours_Å": {"Ge–O": 1.94, "Ag–O": 2.29}, "neighbours": {"Ag1": "3 O at 2.31 Å and 7 Ag (1 at 2.73 and 6 at 3.00 Å)", "Ag2": "2 O at 2.29 Å (180° apart) and 8 Ag (4 at 2.67 and 4 at 3.00 Å)", "Ge": "6 O at 1.94 Å [GeO₆ octahedron, angles 75 to 102°]", "O": "2 Ge at 1.94 Å (105° apart) and 2 Ag at 2.29 and 2.31 Å"}, "shortest_distances_of_other_pairs_Å": {"Ge–Ge": 3.08, "Ag–Ge": 3.63}, "lowest_mixture_of_other_formulas": [{"formula": "Ag5GeO4", "space_group": "P2_1/c", "share_of_atoms": 0.769, "formation_energy_eV_per_atom": -0.651, "structure_is_from": "the Materials Project"}, {"formula": "GeO2", "space_group": "P4_2/mnm", "share_of_atoms": 0.231, "formation_energy_eV_per_atom": -1.818, "structure_is_from": "the Materials Project"}], "energy_above_that_mixture_meV_per_atom": 72}, "structure": {"cell": {"a": 5.332, "c": 6.577}, "sites": [["Ag", "2e", 0, 0, 0.2078], ["Ag", "3f", 0.5, 0, 0], ["Ge", "2d", "1/3", "2/3", 0.5], ["O", "6k", 0.403, 0, 0.3387]], "relaxed_in": "r²SCAN", "before_relaxation": {"source": "a guess, made by putting other elements into another crystal's structure, and relaxing or resizing it with learned potentials", "space_group": "P-31m", "cell": {"a": 5.334, "c": 6.565}, "sites": [["Ag", "2e", 0, 0, 0.2055], ["Ag", "3f", 0.5, 0, 0], ["Ge", "2d", "1/3", "2/3", 0.5], ["O", "6k", 0.4021, 0, 0.3382]]}}, "notes_on_the_results": {"notes": ["Through its 3 O, Ag1 shares corners with 3 Ag (Ag–O–Ag 81°) and 6 Ge. Through its 2 O, Ag2 shares corners with 2 Ag (Ag–O–Ag 81°) and 4 Ge. Through its 6 O, Ge shares edges with 3 Ge, and corners with 12 Ag.", "The relaxed crystal is itself among the listed phases, one built by analogy with a form of Ag₅Pb₂O₆.", "No lower state came from starting with parallel or opposed spins."]}, "run_times": {"relaxation_and_ground_state": ["The learned potential PET-MAD, first guess at the structure, which DFT may not use (13 atoms): 15 s on 4 vCPUs (AMD EPYC).", "r²SCAN single point, 7 runs (13 atoms): from 8 s (150 k-points, light settings) to 27 s (648 k-points) on 4 vCPUs (AMD EPYC), summing to 1.7 min.", "r²SCAN single point, 4 runs (spin-polarised, light settings): from 7 s (26 atoms, 75 k-points) to 24 s (26 atoms, 96 k-points) on 16 vCPUs, summing to 57 s.", "r²SCAN relaxation (13 atoms, 294 k-points, 6 steps): 6 s on 16 vCPUs (AMD EPYC).", "r²SCAN single point with band energies (13 atoms, 294 k-points, bands at 196 k-points): 10 s on 16 vCPUs (AMD EPYC).", "Together these used 27 vCPU-minutes."]}}